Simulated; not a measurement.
{"formula": "RbLi2PuCl6", "space_group": "R-3", "property": "relaxed structure and formation energy", "method": {"name": "r²SCAN+U (U = 1 eV on Pu)", "program": "dft", "known_error": "On 18 oxides and halides of Np and Pu in our tests, each left out of the fit of its elements' energies, it missed measured formation enthalpies by 0.04 eV per atom on average, but, partly against estimated enthalpies, it put some halides 0.05 to 0.27 too low."}, "notes": ["A learned potential took the relaxation's first steps, and DFT finished it. No distortion of lower symmetry was looked for, except any that an order of spins or orbitals brings, so the crystal may be unstable against one.", "The values with spin–orbit coupling rest on a further run, with no atom moved and the spins started along c. All the others leave it out.", "The hull is built from a list of measured and predicted phases of these elements, in the same method. Most of those were relaxed by a learned potential and then loosely by DFT, which in a few left the potential's cell as it was.", "The energies of the metals with a U, and of O₂, F₂ and Cl₂, each have a shift that is fitted to measured formation enthalpies.", "The density takes Pu's mass number as 244.", "The formation energy is relative to bcc Rb, bcc Li, Pu's fitted energy and Cl₂'s fitted energy.", "Our list of phases has no other structure of this formula, so none was compared.", "The moments on plutonium are the spins alone, without the orbital moment, which opposes the spin and is usually as large or larger. The real moments on plutonium, and their order, may be quite different, or they may vanish. With five 5f electrons plutonium's real moment is about 1 μB at most, and with six it is zero, so a larger spin here doesn't mean a larger real moment.", "Plutonium has no stable isotope, so this crystal is radioactive.", "The formation energy isn't corrected for spin–orbit coupling.", "In our tests on NpO₂ and PuO₂, the gap in r²SCAN+U was 0.9 to 1.4 eV too narrow (against the measured gaps in McCleskey et al., J. Appl. Phys. 113, 013515, 2013).", "With spin–orbit coupling a gap in r²SCAN+U is usually too narrow, so it needn't be nearer the real one than the gap without.", "r²SCAN+U can choose the wrong magnetic order, or give one to a crystal that really has none."], "caution": "Some of these results are doubtful; see the notes after them.", "structure": {"cell": {"a": 6.685, "c": 23.569}, "sites": [["Rb", "3a", 0, 0, 0], ["Li", "6c", 0, 0, 0.1721], ["Pu", "3b", 0, 0, 0.5], ["Cl", "18f", 0.0008, 0.3477, 0.561]], "relaxed_in": "r²SCAN+U (U = 1 eV on Pu)", "before_relaxation": {"source": "a calculated one from the Alexandria database", "space_group": "R-3", "cell": {"a": 6.746, "c": 23.551}, "sites": [["Rb", "3a", 0, 0, 0], ["Li", "6c", 0, 0, 0.1728], ["Pu", "3b", 0, 0, 0.5], ["Cl", "18f", 0.0007, 0.3444, 0.5607]]}}, "values": {"formation_energy_eV_per_atom": -2.246, "energy_above_hull_meV_per_atom": 34, "band_gap_eV": 2.04, "gap_is_direct": true, "least_direct_gap_eV": 2.04, "density_g_per_cm3": 3.04, "volume_Å3_per_atom": 30.41, "magnetic_order": "ferromagnetic", "kind_of_order_is_decided_in_this_method": false, "net_moment_μB_per_formula_unit": 5.0, "band_gap_with_spin_orbit_eV": 1.9, "dimensions_of_bonding": 3, "is_polar": false, "nearest_neighbours_Å": {"Li–Cl": 2.55, "Pu–Cl": 2.73, "Rb–Cl": 3.31}, "neighbours": {"Rb": "6 Cl at 3.31 Å", "Li": "6 Cl (3 at 2.55 and 3 at 2.68 Å) [LiCl₆ octahedron, angles 85 to 96°]", "Pu": "6 Cl at 2.73 Å [PuCl₆ octahedron, angles 85 to 95°]", "Cl": "2 Li at 2.55 and 2.68 Å, 1 Pu at 2.73 Å and 1 Rb at 3.31 Å"}, "shortest_distances_of_other_pairs_Å": {"Li–Pu": 3.86, "Li–Li": 3.87}, "lowest_mixture_of_other_formulas": [{"formula": "LiCl", "space_group": "Fm-3m", "share_of_atoms": 0.4, "formation_energy_eV_per_atom": -2.059, "structure_is_from": "the Materials Project"}, {"formula": "Rb2PuCl5", "space_group": "Pnma", "share_of_atoms": 0.4, "formation_energy_eV_per_atom": -2.41, "structure_is_from": "the Materials Project"}, {"formula": "PuCl3", "space_group": "P6_3/m", "share_of_atoms": 0.2, "formation_energy_eV_per_atom": -2.461, "structure_is_from": "the Materials Project"}], "energy_above_that_mixture_meV_per_atom": 34}, "notes_on_the_results": {"notes": ["The lowest orders that were compared lie within 1 meV per magnetic atom of each other, so in this method the crystal would order only below about 10 K, if at all, unless other pairs of spins couple more strongly.", "Through its 6 Cl, Li shares edges with 3 Li and 3 Pu. Through its 6 Cl, Pu shares edges with 6 Li. That count leaves out Rb.", "The magnetic order is undecided, since the lowest states are too close to rank with confidence.", "An order of the f orbitals strains the crystal by up to 0.5% and shifts atoms by up to 0.01 Å, which is averaged out in the structure that is given.", "Occupations of the f shells' natural orbitals, out of 1 for each spin, with U = 1 eV on Pu: Pu, majority 1.00 × 2, 0.99 × 3, 0.08, 0.06 and minority 0.05, 0.04, 0.03, 0.02, 0.01 × 2, 0.00. These 5f orbitals are found without spin–orbit coupling, which would mix them, so the real states are combinations of them.", "The electrons with a U may settle in several states, and this is the lowest that a search found in this cell. The orbitals with a U have less symmetry than the starting structure, and the atoms were free to follow.", "The band gap is direct, at the zone-boundary point k = (0.5, 0, 0.5). Both edges of the gap belong to the majority spin. The valence bands are as high at the zone-boundary point k = (0, 0.5, 1), to within 0.01 eV. Here k is in the reciprocal axes of the conventional cell."]}, "run_times": {"relaxation_and_ground_state": ["The learned potential PET-OMat, first guess at the structure, which DFT may not use (10 atoms): 9 s on 4 vCPUs (AMD EPYC).", "r²SCAN+U single point, 17 runs (10 atoms, spin-polarised): from 35 s (3×3×3 k-mesh, light settings) to 5.8 min (36 k-points) on 4 vCPUs (Intel Xeon), summing to 27 min.", "r²SCAN+U single point, 8 runs (20 atoms, spin-polarised): from 17 s (18 k-points, light settings) to 65 s (72 k-points) on 16 vCPUs (Intel Xeon), summing to 4.2 min.", "r²SCAN+U search for the lowest filling of the orbitals, 3 runs (10 atoms, spin-polarised, light settings): from 14 s to 10 min (both of those: 12 k-points) on 4 vCPUs, summing to 16 min.", "r²SCAN+U relaxation, 4 runs (10 atoms, spin-polarised): from 97 s (36 k-points, 7 steps) to 5.2 min (32 k-points, 11 steps) on 16 vCPUs (Intel Xeon), summing to 13 min.", "r²SCAN+U single point with band energies, 2 runs (10 atoms, 144 k-points, spin-polarised): 73 s (bands at 130 k-points) and 80 s (bands at 69 k-points) on 16 vCPUs (Intel Xeon).", "r²SCAN+U single point with band energies (10 atoms, 3×3×3 k-mesh, bands at 13 k-points, spin-polarised): 66 s on 4 vCPUs (Intel Xeon).", "r²SCAN+U+SOC single point with band energies, 2 runs (10 atoms, 3×3×3 k-mesh): 1.8 min (bands at 13 k-points) and 7.4 min (with a search for the band edges over many further k-points) on 16 vCPUs (Intel Xeon).", "Together these used 11 vCPU-hours."]}}